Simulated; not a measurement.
{"fragment": "C2H6", "formula": "C2H6", "face": "IrSi(011)", "about": "Part of a network of reactions for the thermal atomic layer deposition of IrSi on itself. The slab was cut from the crystal at rev-vdW-DF2's lattice (a = 5.556, b = 3.295, c = 6.265 Å), and is 7.4 Å thick, with its lowest 50% of atoms held and Si outermost. In rev-vdW-DF2 it had the lowest surface energy, by only 1 to 3%, of 38 endings of 9 low-index faces that aren't polar, each in its smallest cell, at chemical potentials midway between those of the film's equilibria with its two neighbouring solids. In rev-vdW-DF2's tests of this slab with Cl, CO and an adatom, a finer k-mesh than the energies' moved an energy of adsorption by up to 0.03 eV (1.6%), and more held layers by 0.07 eV (4.1%), where the percentages are of those energies' mean size.", "method": "Plane-wave PAW DFT. rev-vdW-DF2 made the structures and vibrations, from starts that learned potentials proposed, and r²SCAN+rVV10, optB88-vdW and RPBE are single points on those structures. optB88-vdW is close kin to rev-vdW-DF2, so their agreement shows little, and RPBE has no dispersion, so it binds large fragments too weakly. A star marks what is adsorbed. Each fragment is alone in its cell on a clean face, where a film that grows is crowded and rough. Energies are electronic, with no zero-point energy unless they say so. The slab is Ir48Si48, with its lowest 48 atoms held, in a cell of 1.57 nm² by 25 Å, with a dipole correction. Its k-mesh is 2×2 shifted for structures and 2×2 shifted for energies, which are extrapolated from a Gaussian smearing of 0.2 eV. Each energy had a search for lower electronic states. rev-vdW-DF2's also tested for a magnet, and the other methods have spin only where it found one. Free molecules and solids were relaxed in rev-vdW-DF2 too, in cells and meshes of their own, and each method has one cutoff for them and the slab. Atoms count as bonded within 1.22 times the sum of their covalent radii plus 0.1 Å, and hollows of different stacking aren't told apart. Wavenumbers are with the slab held still, so by the reduced mass the stretch of a bond to one of its atoms is too low, by up to about half where that atom is much the lighter.", "search": "The learned potential PET-MAD relaxed 40 starts, which were made by docking it at random sites. It then tried 16 changes to the lowest. Another learned potential relaxed 96 more starts. DFT relaxed 5 of the proposed structures.", "known_errors": ["Against 9 binding energies of H, O and small molecules on Ru, Rh and Ir, derived from measurements, the mean absolute error was 0.33 eV (29% of the mean size) in rev-vdW-DF2, 0.49 (43%) in r²SCAN+rVV10, 0.33 (29%) in optB88-vdW and 0.29 (25%) in RPBE. In rev-vdW-DF2, all of them were too strong. RPBE's error is mostly that of NH₃ and two alkanes, which it binds too weakly or not at all. In rev-vdW-DF2, 7 differences between them of over 0.2 eV (0.61 on average) were 25% off, and 100% had the right sign. So rev-vdW-DF2 missed our pass mark (0.2 eV and 25%, with differences under 50% off and 85% right in sign). Trends between faces are barely tested. No measured case had a halogen, a precursor or a large ligand, or was on Mo or a compound.", "A random 75 early fragments were searched again, about three times as hard and from another seed. In rev-vdW-DF2 that found a state over 0.1 eV lower (3% of a mean formation energy) in 6 of them, by at most 0.8 eV. The larger ones among them had had about 50 to 65 starts on PET-MAD, where later ones have 112."], "adsorption_energy_eV": {"reaction": "C2H6(g) → C2H6*", "rev-vdW-DF2": -0.25, "r²SCAN+rVV10": -0.3, "optB88-vdW": -0.31, "RPBE": 0.15, "range": "0.46 eV, 182% of their mean size (0.06 eV without RPBE)", "signs": "differ, but only by RPBE's"}, "formation_energy_eV": {"reaction": "2 CH4(g) → C2H6* + H2(g)", "rev-vdW-DF2": 0.46, "r²SCAN+rVV10": 0.5, "optB88-vdW": 0.4, "RPBE": 0.97, "range": "0.57 eV, 98% of their mean size (0.10 eV without RPBE)", "signs": "agree"}, "desorption": {"about": "Whole, by detailed balance with an ideal gas, assuming that every collision sticks with no barrier, on 15 sites a nm². It may react sooner. The adsorbate's atoms vibrate harmonically on a rigid slab, with imaginary modes and those under 50 cm⁻¹ raised to that, which understates the entropy of what is loosely bound.", "°C": [200, 300, 400], "rev-vdW-DF2_zero_point_change_on_adsorbing_eV": 0.01, "free_energy_of_adsorption_at_10_Pa_eV": {"rev-vdW-DF2": [0.69, 0.88, 1.06], "r²SCAN+rVV10": [0.65, 0.83, 1.02], "optB88-vdW": [0.64, 0.82, 1.01]}, "log10_rate_constant_per_s": {"rev-vdW-DF2": [11.6, 11.9, 12.0], "r²SCAN+rVV10": [11.1, 11.5, 11.7], "optB88-vdW": [11.0, 11.4, 11.6], "range": [0.6, 0.5, 0.4]}, "unbound_at_this_structure_or_too_weakly_bound_for_a_rate_in": ["RPBE"]}, "in_rev-vdW-DF2": {"bonded": "no bond to the slab", "bonds_to_the_slab_Å": "none, and the nearest contact is 2.71 Å", "own_bonds_Å": {"C1–H2": 1.1, "C1–H3": 1.1, "C1–H4": 1.11, "C1–C5": 1.52, "C5–H6": 1.1, "C5–H7": 1.1, "C5–H8": 1.1}, "bader_charge_e": -0.02, "bader_charges_e": {"C1": 0.03, "H2": -0.01, "H3": -0.02, "H4": -0.01, "C5": 0.03, "H6": -0.01, "H7": -0.03, "H8": -0.01}, "work_function_eV": {"clean": 4.95, "with_it": 4.87}, "largest_move_of_a_slab_atom_Å": 0.01, "wavenumbers_cm-1": "9i 27 54 62 84 107 312 795 798 988 1169 1176 1352 1361 1428 1436 1443 1444 2874 2920 2958 2967 2996 3002", "structure_Å": "C1 0.00 0.00 2.97; H2 0.22 0.76 3.73; H3 0.72 -0.82 3.10; H4 0.20 0.46 1.98; C5 -1.44 -0.49 3.07; H6 -1.64 -0.95 4.04; H7 -2.16 0.33 2.94; H8 -1.66 -1.24 2.29"}, "run_times": ["a search for a fragment's poses with the learned potential PET-MAD (104 atoms): 160 s on 16 vCPUs (AMD EPYC).", "relaxations with a learned potential, and not DFT (104 atoms): 14 s on one shared H100.", "rev-vdW-DF2 relaxation of a slab, 6 runs (96 to 104 atoms): 55 to 425 s each on 16 vCPUs (AMD EPYC).", "rev-vdW-DF2 single point on a slab, with a search for lower electronic states, 3 runs (96 to 104 atoms): 29 to 1,345 s each on 16 vCPUs (AMD EPYC, Intel Xeon).", "r²SCAN+rVV10 single point on a slab, with a search for lower electronic states, 2 runs (96 to 104 atoms): 116 to 158 s each on 16 vCPUs (AMD EPYC).", "optB88-vdW single point on a slab, with a search for lower electronic states, 2 runs (96 to 104 atoms): 31 to 40 s each on 16 vCPUs (AMD EPYC).", "RPBE single point on a slab, with a search for lower electronic states, 2 runs (96 to 104 atoms): 21 to 39 s each on 16 vCPUs (AMD EPYC).", "rev-vdW-DF2 force constants of an adsorbate by finite differences in the DFT code, 2 runs (104 atoms): 495 to 1,931 s each on 16 vCPUs (AMD EPYC, Intel Xeon)."]}